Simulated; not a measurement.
{"formula": "Si3N4", "space_group": "Fd-3m", "property": "an insulator's quasiparticle gap, with spin–orbit coupling", "method": {"name": "G₀W₀ with spin–orbit coupling, starting from the crystal as relaxed in r²SCAN", "program": "dft", "run_in": "G₀W₀ from r²SCAN", "as_run": ["G₀W₀ from r²SCAN, by the DFT code, on the structure that r²SCAN relaxed in the DFT code, with the screening's full dependence on frequency and without phonons."], "in_general": "One step of many-body perturbation theory corrects the band edges, usually r²SCAN's. With elements beyond Ni, each then moves as spin–orbit coupling moves it in r²SCAN. Excitons and phonons are left out. On 23 heavy-atom crystals it missed measured gaps by 0.2 eV on average and 0.9 at worst, mostly too wide. Beyond those, CsF's was 0.8 too narrow. Copper's filled d levels make gaps about 1 eV too narrow, probably partly because our basis is incomplete. The DFT code calculates the quasiparticle levels, and r²SCAN's with and without the coupling. Our own scripts extrapolate the first in plane waves and k-points, interpolate them onto the crystal's denser bands, and add the coupling's effect.", "caveats": ["Those differ slightly, which adds to the error of any difference between the runs, and can by itself fail a check.", "No parameter was fitted to measurement, but r²SCAN is G₀W₀'s usual start here because it came nearest to measured gaps in tests, which may have included this crystal."]}, "notes": ["G₀W₀ from r²SCAN, by the DFT code, on the structure that r²SCAN relaxed in the DFT code, with the screening's full dependence on frequency and without phonons."], "caution": "Some of these results are doubtful; see the notes after them.", "structure": {"origin_choice": 2, "cell": {"a": 7.73}, "sites": [["Si", "8a", 0.125, 0.125, 0.125], ["Si", "16d", 0.5, 0.5, 0.5], ["N", "32e", 0.2574, 0.2574, 0.2574]], "relaxed_in": "r²SCAN", "starting_structure": "a calculated one from the Open Quantum Materials Database"}, "values": {"band_gap_by_G₀W₀_in_eV": 5.45, "least_direct_gap_by_G₀W₀_in_eV": 5.51, "excess_of_the_least_direct_gap_over_the_band_gap_by_G₀W₀_in_eV": 0.05}, "notes_on_the_results": {"notes": ["Band gap by G₀W₀: 5.45 eV, indirect, from a point near k = (0.33, 0.33, 0) to Γ. The least direct gap is 5.51 eV, at Γ. Other k-points, in another valley or along a flat band, lie so near an edge in energy that whether the gap is direct is too close to tell. Taken at face value, the valence band is 0.05 eV lower at Γ than at a point near k = (0.33, 0.33, 0). Here k is in the reciprocal axes of the conventional cell. No atom is heavy enough for spin–orbit coupling to matter, so it wasn't calculated.", "In r²SCAN, G₀W₀'s two edge states lie 4.03 eV apart. With bare exact exchange in place of r²SCAN's exchange and correlation they would lie 12.2 eV apart, so screening takes back 6.7 eV. The quasiparticles' weights Z are 0.82 at the top and 0.85 at the bottom.", "Convergence: 64 k-points, with the screening and the empty bands cut off at 100 eV, give an unconverged 4.88 eV. Extrapolating the mesh, from 27 and 64 points, changes that by +0.01 eV. Extrapolating the basis, by runs with harder PAW files and cutoffs of up to 400 eV on a coarser mesh, and by a remainder that is fitted to higher cutoffs in small cells, changes it by +0.56 eV. An edge lies between the mesh's points, where the correction is interpolated. The numerical error is about ±0.07 eV, mostly from the basis."], "on_the_method": {"caveats": ["An edge lies between the mesh's points, where the correction is interpolated. The numerical error is about ±0.07 eV, mostly from the basis."], "uncertainty_of_the_calculation": {"band gap": "0.07 eV"}}}, "run_times": {"this_calculation": ["G₀W₀@r²SCAN quasiparticle energies with their ground state, 3 runs (14 atoms, 294 bands, 100 eV screening cutoff): from 7 s (4 k-points) to 16 s (4×4×4 k-mesh) on 4 vCPUs (AMD EPYC), summing to 34 s.", "G₀W₀@r²SCAN quasiparticle energies with their ground state, 3 runs (14 atoms, 4 k-points): from 18 s (588 bands, 165 eV screening cutoff) to 13 min (2,130 bands, 400 eV screening cutoff) on 4 vCPUs (AMD EPYC), summing to 15 min.", "r²SCAN single point with band energies (14 atoms, 5×5×5 k-mesh, bands at 6 k-points): 3 s on 4 vCPUs (AMD EPYC).", "Together these used 62 vCPU-minutes."]}}